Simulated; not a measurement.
{"material": "amorphous SiO₂/largely crystalline HfO₂ with an oxide layer of Ca", "family": "dipole layers between amorphous silica and largely crystalline hafnia", "design": {"dopant": "Ca", "codopant": null, "share": 50}, "added_cations_1e14_per_cm2": {"Ca": 7.26}, "method": "Learned potentials made this structure. NEP89 quenched the two films, and PET-MAD relaxed them, and then, with every mass set to 25 u, melted the middle of the stack at 5000 K, held it at 3200 K for 4.5 ps, cooled it to 1400 K in 9 ps and then to 100 K, and relaxed it. r²SCAN at 500 eV (PAW, Γ point, dipole correction) then relaxed it for up to 12 steps, towards 0.12 eV/Å. Atoms tagged 0 stayed where the potentials put them, and those tagged 2 moved as one body. The undoped stacks' and crystalline oxides' values were calculated beforehand in the DFT code, with the same PAW files. A threshold shift is the vacuum step of a blank, which is the same stack with a layer of HfO₂, less this stack's.", "check_against_measurements": "This method missed its check: for six elements, differences between mean shifts were 0.32 V off, where 0.25 was allowed and predicting no change gives 0.44. That supports a large change's direction, and not its size. The other quantities are unchecked. No measured shift was compared for Ca.", "limits": "There is no silicon channel, gate metal or fixed charge, and the layer was put at the interface by hand. The potentials have no explicit long-range electrostatics. PET-MAD's energies favour large dipoles more than r²SCAN's do, so it probably exaggerates differences between layers. The slab's free faces can set its gap. The melt's height is fixed by an assumed volume for each oxide, which the added thickness mostly repeats.", "note": "This is one small glass. Its step scatters from glass to glass by 0.6 to 1.2 V, depending on the layer, so only the mean of many is a prediction. A state's shares are as the DFT code divides it among the atoms, and another division would give other shares.", "zero_of_the_shifts": "The blank only adds HfO₂ to HfO₂, which should shift nothing, yet its vacuum step lies 0.26 ± 0.05 V from that of the stack with no layer, for an unknown cause. So the zero of these shifts is unsure by about that much, and those from the blank were mostly more negative than the measured ones.", "threshold_shift_of_all_cells_V": {"mean": -0.842, "standard_error": 0.079, "cells": 128, "mean_from_the_stack_with_no_layer": -0.578}, "r2SCAN": {"vacuum_step_hafnia_less_silica_eV": -0.277, "slab_gap_eV": 4.129, "highest_filled_state_shares": {"O": 0.94, "Si": 0.0, "Hf": 0.04, "Ca": 0.02}, "lowest_empty_state_shares": {"O": 0.65, "Si": 0.15, "Hf": 0.01, "Ca": 0.19}, "threshold_shift_V": -1.619, "largest_force_left_eV_per_angstrom": 0.059, "dopants": {"Ca": {"effective_coordination_number": 4.62, "oxygen_bond_angstrom": 2.317, "share_of_its_oxygens_on_Si": 0.75, "share_of_its_oxygens_on_Hf": 0.38}}, "Si_O_Si_bridges": 40, "oxygens_on_one_Si": 16, "O_O_bonds": 0}, "structure_from_the_learned_potentials": {"cell_angstrom": [10.5, 10.5, 29.0], "elements": "O O O O Si Si O Si Si Si Si O O Si O O O O Si O O O Si O O O Si Si O Si Si Si Si O O O O Si O O O Si O Si O O O O Si O O O O O O Si Si O Si O O O O O Si O O O O Si O O Hf O O O O O O O O O O O O O O Hf O Hf O Hf O O Hf O O O O O Hf Hf O Hf O O O O O Hf O Hf Hf Hf O Hf O Hf O Hf O O O O O O Hf Hf Hf O Hf O O O Hf Hf Hf O O O O Hf Hf O Ca O Ca Ca O O O Ca O O Ca O O Ca Ca Ca", "tags": "1110011010111111010010010010010001010111011110111000001101001110101001011121111211222112221122121211212122222221122212121212111222121121211211121111111111111111", "positions_angstrom": [[0.555, 6.3, 10.487], [0.322, 8.666, 14.665], [1.685, 6.663, 12.753], [1.158, 9.436, 7.482], [10.282, 9.322, 8.289], [5.597, 7.06, 16.02], [2.705, 0.965, 13.868], [3.871, 9.848, 6.797], [0.2, 6.511, 12.039], [7.702, 5.45, 6.748], [3.845, 0.2, 9.681], [3.804, 6.493, 10.957], [9.866, 7.906, 12.328], [7.653, 0.14, 12.906], [7.297, 9.855, 16.087], [2.4, 0.482, 10.529], [6.388, 6.367, 6.549], [4.872, 9.98, 10.657], [8.786, 3.986, 9.141], [4.925, 8.612, 6.627], [10.348, 4.323, 9.105], [4.45, 1.598, 9.118], [5.206, 7.167, 7.31], [1.546, 3.879, 11.181], [5.641, 7.363, 8.875], [8.546, 9.056, 5.709], [2.909, 7.423, 11.93], [4.771, 2.083, 7.605], [7.656, 3.997, 6.014], [1.095, 4.804, 9.994], [1.164, 9.407, 5.871], [3.706, 4.853, 8.205], [9.131, 0.048, 6.112], [4.928, 4.906, 9.321], [3.899, 6.18, 7.269], [8.395, 3.823, 10.729], [9.299, 10.493, 7.741], [9.033, 3.859, 12.292], [7.808, 4.072, 13.394], [5.101, 8.528, 15.486], [9.624, 7.906, 7.828], [1.32, 9.762, 10.845], [3.716, 8.184, 13.063], [7.038, 2.908, 14.333], [4.815, 0.534, 15.244], [0.422, 7.996, 5.463], [2.213, 8.451, 10.876], [6.358, 6.542, 11.24], [5.219, 6.271, 10.159], [3.931, 3.467, 7.373], [6.352, 2.299, 7.473], [4.395, 0.877, 6.562], [0.125, 0.099, 5.405], [2.744, 9.601, 5.612], [7.151, 1.595, 13.365], [3.112, 0.779, 15.427], [9.46, 7.758, 6.193], [0.715, 10.137, 12.308], [7.792, 2.586, 6.819], [8.871, 6.288, 5.972], [7.07, 6.545, 15.584], [9.783, 5.309, 12.574], [7.808, 10.302, 11.396], [8.246, 1.367, 5.83], [5.955, 9.865, 15.206], [8.867, 2.793, 8.03], [2.767, 2.186, 16.188], [2.251, 5.004, 8.904], [7.91, 5.144, 8.354], [10.256, 9.191, 13.285], [3.472, 9.816, 8.385], [0.078, 9.577, 9.839], [1.947, 2.475, 18.204], [8.512, 0.802, 17.955], [1.479, 9.5, 23.592], [0.429, 8.067, 17.732], [0.493, 2.464, 19.762], [0.387, 6.068, 19.459], [5.892, 4.246, 17.761], [6.721, 6.002, 23.595], [3.177, 9.368, 19.911], [3.167, 0.723, 18.243], [1.793, 7.75, 21.775], [9.536, 9.505, 23.542], [9.533, 6.009, 23.55], [7.634, 2.502, 15.799], [8.432, 4.324, 17.977], [5.574, 0.752, 23.163], [4.323, 4.26, 21.582], [8.165, 6.006, 22.073], [5.682, 9.35, 19.449], [4.39, 7.659, 19.424], [4.323, 0.753, 21.577], [7.049, 4.254, 21.779], [7.17, 5.925, 18.336], [7.048, 0.754, 21.779], [3.171, 5.996, 19.906], [4.279, 6.012, 23.54], [8.427, 6.02, 19.945], [2.494, 9.925, 16.094], [5.577, 4.254, 23.167], [4.647, 0.742, 19.493], [7.047, 7.754, 21.781], [4.537, 4.269, 19.48], [1.796, 0.752, 21.775], [9.576, 0.754, 21.589], [9.535, 2.504, 23.544], [6.722, 9.504, 23.595], [1.794, 4.256, 21.769], [2.911, 9.502, 22.059], [4.28, 9.505, 23.532], [9.893, 0.793, 19.482], [1.913, 9.542, 18.153], [0.331, 0.752, 23.17], [9.575, 4.256, 21.59], [5.573, 7.753, 23.167], [3.015, 7.719, 17.889], [0.331, 4.253, 23.17], [8.418, 2.527, 19.857], [0.329, 7.751, 23.173], [0.486, 9.574, 19.714], [1.478, 5.999, 23.593], [8.429, 9.549, 19.88], [1.478, 2.506, 23.586], [8.286, 7.733, 17.969], [3.191, 2.594, 19.908], [7.161, 2.57, 18.156], [2.914, 6.004, 22.062], [8.163, 9.504, 22.071], [4.281, 2.505, 23.531], [9.854, 4.229, 19.446], [6.722, 2.504, 23.591], [6.007, 0.832, 17.938], [1.299, 6.143, 16.099], [8.166, 2.504, 22.069], [9.799, 7.838, 19.435], [2.912, 2.505, 22.057], [5.588, 3.579, 14.315], [5.727, 2.567, 19.666], [9.576, 7.751, 21.589], [3.18, 4.319, 17.933], [1.786, 5.93, 17.959], [7.225, 9.641, 18.194], [4.323, 7.752, 21.579], [4.29, 10.314, 12.788], [0.678, 4.083, 17.884], [6.141, 5.692, 13.483], [1.408, 2.126, 12.399], [5.671, 7.308, 17.642], [0.632, 0.824, 17.738], [9.835, 2.579, 12.733], [9.757, 7.148, 15.993], [9.024, 10.204, 13.728], [4.465, 6.114, 15.378], [2.583, 7.751, 15.124], [6.422, 9.729, 13.612], [5.731, 5.975, 19.743], [9.299, 0.832, 15.875], [6.795, 8.745, 10.407], [4.244, 3.949, 15.982]]}, "structure_after_r2SCAN": {"cell_angstrom": [10.5, 10.5, 29.0], "elements": "O O O O Si Si O Si Si Si Si O O Si O O O O Si O O O Si O O O Si Si O Si Si Si Si O O O O Si O O O Si O Si O O O O Si O O O O O O Si Si O Si O O O O O Si O O O O Si O O Hf O O O O O O O O O O O O O O Hf O Hf O Hf O O Hf O O O O O Hf Hf O Hf O O O O O Hf O Hf Hf Hf O Hf O Hf O Hf O O O O O O Hf Hf Hf O Hf O O O Hf Hf Hf O O O O Hf Hf O Ca O Ca Ca O O O Ca O O Ca O O Ca Ca Ca", "tags": "1110011010111111010010010010010001010111011110111000001101001110101001011121111211222112221122121211212122222221122212121212111222121121211211121111111111111111", "positions_angstrom": [[0.527, 6.354, 10.431], [0.358, 8.728, 14.611], [1.701, 6.719, 12.693], [1.158, 9.436, 7.482], [10.282, 9.322, 8.289], [5.665, 7.183, 15.909], [2.744, 1.079, 13.774], [3.871, 9.848, 6.797], [0.215, 6.555, 11.996], [7.702, 5.45, 6.748], [3.85, 0.201, 9.67], [3.83, 6.537, 10.951], [9.866, 7.945, 12.29], [7.694, 0.212, 12.827], [7.343, 9.968, 15.988], [2.403, 0.508, 10.488], [6.388, 6.367, 6.549], [4.88, 9.985, 10.638], [8.786, 3.986, 9.141], [4.925, 8.612, 6.627], [10.34, 4.351, 9.071], [4.45, 1.598, 9.118], [5.206, 7.167, 7.31], [1.502, 3.959, 11.182], [5.641, 7.363, 8.875], [8.546, 9.056, 5.709], [2.927, 7.491, 11.893], [4.771, 2.083, 7.605], [7.656, 3.997, 6.014], [1.07, 4.854, 9.968], [1.164, 9.407, 5.871], [3.706, 4.853, 8.205], [9.131, 0.048, 6.112], [4.92, 4.91, 9.325], [3.899, 6.18, 7.269], [8.419, 3.832, 10.727], [9.299, 10.493, 7.741], [9.072, 3.893, 12.283], [7.86, 4.121, 13.383], [5.138, 8.651, 15.408], [9.624, 7.906, 7.828], [1.334, 9.784, 10.811], [3.707, 8.298, 13.009], [7.056, 2.96, 14.282], [4.859, 0.642, 15.12], [0.422, 7.996, 5.463], [2.221, 8.471, 10.8], [6.388, 6.528, 11.212], [5.229, 6.278, 10.151], [3.931, 3.467, 7.373], [6.352, 2.299, 7.473], [4.395, 0.877, 6.562], [0.125, 0.099, 5.405], [2.744, 9.601, 5.612], [7.178, 1.66, 13.296], [3.156, 0.901, 15.333], [9.46, 7.758, 6.193], [0.748, 10.162, 12.274], [7.792, 2.586, 6.819], [8.871, 6.288, 5.972], [7.133, 6.684, 15.448], [9.816, 5.345, 12.539], [7.847, 10.376, 11.314], [8.246, 1.367, 5.83], [6.003, 9.972, 15.112], [8.867, 2.793, 8.03], [2.817, 2.303, 16.09], [2.251, 5.004, 8.904], [7.91, 5.144, 8.354], [10.268, 9.233, 13.24], [3.472, 9.816, 8.385], [0.073, 9.6, 9.832], [1.989, 2.594, 18.114], [8.552, 0.907, 17.853], [1.53, 9.622, 23.482], [0.474, 8.191, 17.633], [0.546, 2.579, 19.662], [0.424, 6.195, 19.356], [5.933, 4.362, 17.656], [6.772, 6.124, 23.485], [3.225, 9.487, 19.796], [3.208, 0.845, 18.144], [1.844, 7.872, 21.665], [9.588, 9.627, 23.432], [9.584, 6.131, 23.44], [7.668, 2.57, 15.736], [8.478, 4.445, 17.869], [5.625, 0.874, 23.054], [4.375, 4.382, 21.472], [8.217, 6.128, 21.963], [5.726, 9.455, 19.338], [4.437, 7.782, 19.313], [4.374, 0.874, 21.467], [7.1, 4.376, 21.669], [7.213, 6.036, 18.248], [7.099, 0.876, 21.669], [3.212, 6.12, 19.783], [4.33, 6.134, 23.43], [8.474, 6.134, 19.837], [2.533, 10.054, 15.992], [5.629, 4.376, 23.057], [4.69, 0.857, 19.39], [7.099, 7.876, 21.672], [4.59, 4.384, 19.373], [1.848, 0.874, 21.665], [9.627, 0.876, 21.479], [9.586, 2.626, 23.434], [6.773, 9.626, 23.485], [1.845, 4.378, 21.66], [2.962, 9.624, 21.949], [4.332, 9.627, 23.422], [9.936, 0.915, 19.378], [1.956, 9.661, 18.059], [0.382, 0.874, 23.06], [9.626, 4.378, 21.48], [5.624, 7.875, 23.058], [3.071, 7.848, 17.762], [0.383, 4.375, 23.061], [8.471, 2.643, 19.743], [0.38, 7.873, 23.063], [0.536, 9.701, 19.617], [1.529, 6.121, 23.483], [8.473, 9.668, 19.769], [1.529, 2.628, 23.476], [8.333, 7.839, 17.862], [3.244, 2.715, 19.8], [7.202, 2.678, 18.051], [2.965, 6.126, 21.952], [8.215, 9.626, 21.961], [4.332, 2.627, 23.421], [9.894, 4.345, 19.342], [6.773, 2.626, 23.481], [6.048, 0.939, 17.837], [1.372, 6.242, 16.023], [8.217, 2.626, 21.96], [9.844, 7.963, 19.332], [2.964, 2.627, 21.947], [5.61, 3.633, 14.24], [5.777, 2.681, 19.558], [9.627, 7.873, 21.479], [3.226, 4.428, 17.834], [1.841, 6.038, 17.889], [7.269, 9.751, 18.095], [4.374, 7.874, 21.469], [4.33, 10.418, 12.753], [0.722, 4.206, 17.795], [6.203, 5.734, 13.449], [1.414, 2.154, 12.318], [5.726, 7.41, 17.53], [0.668, 0.947, 17.625], [9.855, 2.599, 12.724], [9.805, 7.211, 15.926], [9.053, 10.265, 13.657], [4.548, 6.23, 15.249], [2.643, 7.868, 15.104], [6.466, 9.789, 13.516], [5.774, 6.096, 19.645], [9.381, 0.942, 15.8], [6.794, 8.75, 10.465], [4.248, 4.092, 15.877]]}, "run_times": ["melt and quench of 2 cells with the learned potential PET-MAD, 64 runs (160 atoms): 2,224 to 5,007 s each on 4 vCPUs (AMD EPYC, Intel Xeon).", "r²SCAN relaxation, 128 runs (160 atoms): 94 to 841 s each on 16 vCPUs (AMD EPYC, Intel Xeon).", "HSE06 single point, 4 runs (160 atoms): 440 to 697 s each on 16 vCPUs (AMD EPYC, Intel Xeon)."]}